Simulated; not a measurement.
{"formula": "Rb2LiGaSb2", "space_group": "Ibam", "property": "Mössbauer parameters", "of": {"nucleus": "121Sb"}, "method": {"name": "r²SCAN+rVV10", "program": "dft", "known_error": "In our tests its isomer shifts missed 16 measured ones by 0.5 mm/s on average, and its quadrupole couplings missed 83 measured ones of various elements, three of them Sb's, by 10% in the median."}, "notes": ["The parameters are for atoms at rest. Velocities are for the γ ray of 37.13 keV. The coupling is eQVzz, for the ground level's tabulated quadrupole moment Q of −543 mb (Stone, IAEA, INDC(NDS)-0833, 2021).", "The isomer shift is against InSb, from the density at the nucleus by a straight line that is fitted to the measured shifts of 16 sites. In our tests that line put InSb itself at +0.47 mm/s, and not at zero. How well it ranks similar crystals hasn't been tested.", "Spin–orbit coupling is left out, which can move the gradients at and beside Sb. In our tests it moved some heavy elements' by next to nothing, and Bi's in Bi₂Se₃ by over half.", "The remaining notes are on the crystal's structure and ground state.", "Without spin–orbit coupling, a narrow gap in r²SCAN+rVV10 of a compound of Sb, Te, Hg or Tl can be too wide as well as too narrow.", "With spin–orbit coupling a gap in r²SCAN+rVV10 is usually too narrow, so it needn't be nearer the real one than the gap without."], "values": {"sites": {"Sb": {"isomer_shift_mm_per_s": 0.73, "quadrupole_coupling_mm_per_s": 9.59, "Vzz_1e21_V_per_m2": -21.9, "asymmetry": 0.21, "Vzz_axis": "at 89° to its shortest bond (to Ga)"}}}, "structure": {"cell": {"a": 6.837, "b": 16.216, "c": 6.882}, "sites": [["Rb", "8j", 0.2354, 0.1696, 0], ["Li", "4a", 0, 0, 0.25], ["Ga", "4b", 0.5, 0, 0.25], ["Sb", "8j", 0.2253, 0.409, 0]], "relaxed_in": "r²SCAN+rVV10", "starting_structure": "a calculated one from the Alexandria database"}, "ground_state": {"method": "r²SCAN+rVV10", "program": "dft", "energy_above_hull_meV_per_atom": 0, "magnetic_order": "none"}, "notes_on_the_results": {"notes": ["By Löwdin's projections, Sb's valence shell holds 1.61 s and 4.20 p electrons, of which the p orbital along the axis of Vzz holds 1.65 electrons, and the two across it 1.27 each on average. These counts move charge from anions to cations, so they compare only between sites with like neighbours, and to about 0.03 electron. In our tests such counts followed large changes of a gradient, but not always those of about 10%. In a few test crystals an s electron was worth about −19 mm/s of shift, and a p electron +1."]}, "run_times": {"this_property": ["r²SCAN+rVV10 single point with electric field gradients (12 atoms, 120 k-points): 27 s on 4 vCPUs (Intel Xeon).", "r²SCAN+rVV10 single point (12 atoms, 120 k-points): 39 s on 4 vCPUs (Intel Xeon).", "Together these used 4.4 vCPU-minutes."]}}